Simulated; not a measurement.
{"formula": "SrFeTi(PO4)3", "space_group": "R3c", "property": "infrared spectrum", "method": {"name": "r²SCAN+U (U = 2.5 eV on Fe and 1.4 eV on Ti), from the harmonic vibrations at Γ and the Born charges, with those charges from Berry phases, and with the electronic permittivity in HSE06", "program": "dft", "known_error": "In our tests of r²SCAN on 200 measured infrared and Raman lines of 41 crystals, half of the frequencies were within 1.6% and nine in ten within 7%, soft ones worst, but no intensity was compared with a measurement; none of those tests was on a magnet."}, "notes": ["In our tests HSE06's electronic permittivity was 5% below the measured one in MnO, and 7 to 25% below PBEsol+U's in four oxides.", "By symmetry, the optical modes are 17A1 + 35E, seen in both Raman and infrared spectra; and 18A2, seen in neither.", "Only a few kinds of bond are examined in naming a mode's motion, so it may also stretch others.", "The lines are at their harmonic, transverse frequencies, and a negative one is imaginary. Stability away from Γ wasn't calculated. Intensities are areas, averaged over directions and for a mole of the formula as it's written. A relative one has the largest as 100, and is null where symmetry forbids the line. Brackets give the direction of the field that is absorbed. Only the main shares of the kinetic energy are given.", "The remaining notes are on the crystal's structure and ground state.", "In our tests on oxides, the gap in r²SCAN with a U missed measured ones by 0.5 eV on average, and was about as often too wide as too narrow.", "r²SCAN+U can choose the wrong magnetic order, or give one to a crystal that really has none."], "caution": "Some of these results are doubtful; see the notes after them.", "structure": {"cell": {"a": 8.515, "c": 22.605}, "sites": [["Sr", "6a", 0, 0, 0.0006], ["Fe", "6a", 0, 0, 0.1483], ["Ti", "6a", 0, 0, 0.3493], ["P", "18b", -0.0011, 0.2881, 0.2478], ["O", "18b", 0.0386, 0.1935, 0.908], ["O", "18b", 0.0365, 0.2111, 0.1927], ["O", "18b", 0.1616, 0.4649, 0.9706], ["O", "18b", 0.1578, 0.4798, 0.2557]], "relaxed_in": "r²SCAN+U (U = 2.5 eV on Fe and 1.4 eV on Ti)", "starting_structure": "a calculated one from the Materials Project"}, "values": {"infrared_active_lines": 52, "strongest_line_cm-1": 928, "its_intensity_km_per_mol": 3161, "total_intensity_km_per_mol": 22271, "highest_polar_longitudinal_frequency_cm-1": 1243, "lines": [{"frequency_cm-1": -11, "symmetry": "A2", "relative_intensity": null, "raman_active": false, "kinetic_energy": "O 99%", "motion": "turns PO₄ groups"}, {"frequency_cm-1": 49, "symmetry": "E (⊥ c)", "relative_intensity": 0, "raman_active": true, "kinetic_energy": "Sr 59%, O 34%"}, {"frequency_cm-1": 70, "symmetry": "E (⊥ c)", "relative_intensity": 0, "raman_active": true, "kinetic_energy": "O 64%, Sr 28%", "motion": "turns PO₄ groups"}, {"frequency_cm-1": 79, "symmetry": "E (⊥ c)", "relative_intensity": 5, "raman_active": true, "kinetic_energy": "Sr 66%, O 27%"}, {"frequency_cm-1": 105, "symmetry": "E (⊥ c)", "relative_intensity": 0, "raman_active": true, "kinetic_energy": "O 71%, Sr 15%"}, {"frequency_cm-1": 123, "symmetry": "A1 (∥ c)", "relative_intensity": 0, "raman_active": true, "kinetic_energy": "O 98%", "motion": "turns PO₄ groups"}, {"frequency_cm-1": 125, "symmetry": "A2", "relative_intensity": null, "raman_active": false, "kinetic_energy": "Sr 55%, O 34%"}, {"frequency_cm-1": 144, "symmetry": "E (⊥ c)", "relative_intensity": 0, "raman_active": true, "kinetic_energy": "O 73%"}, {"frequency_cm-1": 153, "symmetry": "A1 (∥ c)", "relative_intensity": 0, "raman_active": true, "kinetic_energy": "O 71%"}, {"frequency_cm-1": 162, "symmetry": "E (⊥ c)", "relative_intensity": 0, "raman_active": true, "kinetic_energy": "O 41%, Fe 24%, P 20%"}, {"frequency_cm-1": 167, "symmetry": "A1 (∥ c)", "relative_intensity": 2, "raman_active": true, "kinetic_energy": "O 55%, Sr 27%"}, {"frequency_cm-1": 177, "symmetry": "E (⊥ c)", "relative_intensity": 2, "raman_active": true, "kinetic_energy": "O 57%, Ti 17%"}, {"frequency_cm-1": 187, "symmetry": "A2", "relative_intensity": null, "raman_active": false, "kinetic_energy": "O 54%, P 16%, Fe 16%"}, {"frequency_cm-1": 193, "symmetry": "A1 (∥ c)", "relative_intensity": 3, "raman_active": true, "kinetic_energy": "O 56%, Sr 28%"}, {"frequency_cm-1": 194, "symmetry": "E (⊥ c)", "relative_intensity": 0, "raman_active": true, "kinetic_energy": "O 60%, P 22%", "motion": "shifts PO₄ groups"}, {"frequency_cm-1": 195, "symmetry": "A2", "relative_intensity": null, "raman_active": false, "kinetic_energy": "O 65%, P 18%"}, {"frequency_cm-1": 199, "symmetry": "A1 (∥ c)", "relative_intensity": 3, "raman_active": true, "kinetic_energy": "O 43%, P 20%, Sr 18%"}, {"frequency_cm-1": 203, "symmetry": "E (⊥ c)", "relative_intensity": 0, "raman_active": true, "kinetic_energy": "O 80%", "motion": "turns PO₄ groups"}, {"frequency_cm-1": 214, "symmetry": "E (⊥ c)", "relative_intensity": 0, "raman_active": true, "kinetic_energy": "O 80%", "motion": "turns PO₄ groups"}, {"frequency_cm-1": 219, "symmetry": "A2", "relative_intensity": null, "raman_active": false, "kinetic_energy": "O 76%"}, {"frequency_cm-1": 238, "symmetry": "E (⊥ c)", "relative_intensity": 17, "raman_active": true, "kinetic_energy": "O 68%, P 18%", "motion": "shifts PO₄ groups"}, {"frequency_cm-1": 254, "symmetry": "A2", "relative_intensity": null, "raman_active": false, "kinetic_energy": "O 45%, Fe 44%"}, {"frequency_cm-1": 258, "symmetry": "E (⊥ c)", "relative_intensity": 15, "raman_active": true, "kinetic_energy": "O 77%"}, {"frequency_cm-1": 262, "symmetry": "A1 (∥ c)", "relative_intensity": 5, "raman_active": true, "kinetic_energy": "O 65%, Fe 17%"}, {"frequency_cm-1": 267, "symmetry": "E (⊥ c)", "relative_intensity": 0, "raman_active": true, "kinetic_energy": "O 87%", "motion": "turns PO₄ groups"}, {"frequency_cm-1": 276, "symmetry": "A2", "relative_intensity": null, "raman_active": false, "kinetic_energy": "O 65%"}, {"frequency_cm-1": 298, "symmetry": "E (⊥ c)", "relative_intensity": 3, "raman_active": true, "kinetic_energy": "O 65%, Fe 20%"}, {"frequency_cm-1": 301, "symmetry": "A1 (∥ c)", "relative_intensity": 23, "raman_active": true, "kinetic_energy": "O 53%, Ti 42%"}, {"frequency_cm-1": 308, "symmetry": "E (⊥ c)", "relative_intensity": 68, "raman_active": true, "kinetic_energy": "O 52%, Ti 22%, Fe 20%"}, {"frequency_cm-1": 325, "symmetry": "E (⊥ c)", "relative_intensity": 13, "raman_active": true, "kinetic_energy": "O 59%, Fe 30%", "motion": "stretches Fe–O"}, {"frequency_cm-1": 330, "symmetry": "A1 (∥ c)", "relative_intensity": 54, "raman_active": true, "kinetic_energy": "O 64%, Fe 28%"}, {"frequency_cm-1": 345, "symmetry": "E (⊥ c)", "relative_intensity": 21, "raman_active": true, "kinetic_energy": "O 54%, Ti 42%"}, {"frequency_cm-1": 354, "symmetry": "A2", "relative_intensity": null, "raman_active": false, "kinetic_energy": "Ti 43%, O 36%"}, {"frequency_cm-1": 367, "symmetry": "E (⊥ c)", "relative_intensity": 5, "raman_active": true, "kinetic_energy": "O 97%", "motion": "bends PO₄ groups"}, {"frequency_cm-1": 368, "symmetry": "A2", "relative_intensity": null, "raman_active": false, "kinetic_energy": "O 76%, P 21%", "motion": "shifts PO₄ groups"}, {"frequency_cm-1": 411, "symmetry": "E (⊥ c)", "relative_intensity": 1, "raman_active": true, "kinetic_energy": "O 79%", "motion": "bends PO₄ groups"}, {"frequency_cm-1": 421, "symmetry": "A1 (∥ c)", "relative_intensity": 0, "raman_active": true, "kinetic_energy": "O 95%", "motion": "bends PO₄ groups"}, {"frequency_cm-1": 426, "symmetry": "A2", "relative_intensity": null, "raman_active": false, "kinetic_energy": "O 91%", "motion": "bends PO₄ groups"}, {"frequency_cm-1": 427, "symmetry": "E (⊥ c)", "relative_intensity": 5, "raman_active": true, "kinetic_energy": "O 95%", "motion": "bends PO₄ groups"}, {"frequency_cm-1": 453, "symmetry": "E (⊥ c)", "relative_intensity": 0, "raman_active": true, "kinetic_energy": "O 98%", "motion": "bends PO₄ groups"}, {"frequency_cm-1": 456, "symmetry": "A1 (∥ c)", "relative_intensity": 0, "raman_active": true, "kinetic_energy": "O 95%", "motion": "bends PO₄ groups"}, {"frequency_cm-1": 457, "symmetry": "A2", "relative_intensity": null, "raman_active": false, "kinetic_energy": "O 79%", "motion": "bends PO₄ groups"}, {"frequency_cm-1": 524, "symmetry": "E (⊥ c)", "relative_intensity": 0, "raman_active": true, "kinetic_energy": "O 66%, P 32%", "motion": "bends PO₄ groups"}, {"frequency_cm-1": 535, "symmetry": "E (⊥ c)", "relative_intensity": 0, "raman_active": true, "kinetic_energy": "O 60%, P 39%", "motion": "bends PO₄ groups"}, {"frequency_cm-1": 539, "symmetry": "A1 (∥ c)", "relative_intensity": 0, "raman_active": true, "kinetic_energy": "O 58%, P 36%", "motion": "bends PO₄ groups"}, {"frequency_cm-1": 544, "symmetry": "E (⊥ c)", "relative_intensity": 1, "raman_active": true, "kinetic_energy": "O 61%, P 34%", "motion": "bends PO₄ groups"}, {"frequency_cm-1": 546, "symmetry": "A2", "relative_intensity": null, "raman_active": false, "kinetic_energy": "O 64%, P 35%", "motion": "bends PO₄ groups"}, {"frequency_cm-1": 552, "symmetry": "A2", "relative_intensity": null, "raman_active": false, "kinetic_energy": "O 59%, P 40%", "motion": "bends PO₄ groups"}, {"frequency_cm-1": 570, "symmetry": "E (⊥ c)", "relative_intensity": 0, "raman_active": true, "kinetic_energy": "O 64%, P 27%", "motion": "bends PO₄ groups"}, {"frequency_cm-1": 573, "symmetry": "A1 (∥ c)", "relative_intensity": 3, "raman_active": true, "kinetic_energy": "O 58%, P 30%", "motion": "bends PO₄ groups"}, {"frequency_cm-1": 632, "symmetry": "A1 (∥ c)", "relative_intensity": 9, "raman_active": true, "kinetic_energy": "O 58%, P 39%", "motion": "bends PO₄ groups"}, {"frequency_cm-1": 639, "symmetry": "E (⊥ c)", "relative_intensity": 0, "raman_active": true, "kinetic_energy": "O 62%, P 32%", "motion": "bends PO₄ groups"}, {"frequency_cm-1": 657, "symmetry": "E (⊥ c)", "relative_intensity": 3, "raman_active": true, "kinetic_energy": "O 64%, P 28%", "motion": "bends PO₄ groups"}, {"frequency_cm-1": 679, "symmetry": "A2", "relative_intensity": null, "raman_active": false, "kinetic_energy": "O 67%, P 24%", "motion": "bends PO₄ groups"}, {"frequency_cm-1": 928, "symmetry": "E (⊥ c)", "relative_intensity": 100, "raman_active": true, "kinetic_energy": "O 60%, P 39%", "motion": "stretches P–O antisymmetrically"}, {"frequency_cm-1": 935, "symmetry": "E (⊥ c)", "relative_intensity": 44, "raman_active": true, "kinetic_energy": "O 65%, P 34%", "motion": "stretches P–O antisymmetrically"}, {"frequency_cm-1": 957, "symmetry": "A1 (∥ c)", "relative_intensity": 66, "raman_active": true, "kinetic_energy": "O 63%, P 36%", "motion": "stretches P–O antisymmetrically"}, {"frequency_cm-1": 987, "symmetry": "E (⊥ c)", "relative_intensity": 22, "raman_active": true, "kinetic_energy": "O 79%, P 21%", "motion": "stretches P–O"}, {"frequency_cm-1": 1007, "symmetry": "E (⊥ c)", "relative_intensity": 24, "raman_active": true, "kinetic_energy": "O 80%, P 19%", "motion": "stretches P–O"}, {"frequency_cm-1": 1016, "symmetry": "A2", "relative_intensity": null, "raman_active": false, "kinetic_energy": "O 84%", "motion": "stretches P–O"}, {"frequency_cm-1": 1047, "symmetry": "E (⊥ c)", "relative_intensity": 0, "raman_active": true, "kinetic_energy": "O 69%, P 31%", "motion": "stretches P–O antisymmetrically"}, {"frequency_cm-1": 1054, "symmetry": "E (⊥ c)", "relative_intensity": 64, "raman_active": true, "kinetic_energy": "O 72%, P 27%", "motion": "stretches P–O"}, {"frequency_cm-1": 1060, "symmetry": "A1 (∥ c)", "relative_intensity": 0, "raman_active": true, "kinetic_energy": "O 99%", "motion": "stretches P–O symmetrically"}, {"frequency_cm-1": 1085, "symmetry": "E (⊥ c)", "relative_intensity": 41, "raman_active": true, "kinetic_energy": "O 71%, P 29%", "motion": "stretches P–O antisymmetrically"}, {"frequency_cm-1": 1088, "symmetry": "A2", "relative_intensity": null, "raman_active": false, "kinetic_energy": "O 75%, P 24%", "motion": "stretches P–O"}, {"frequency_cm-1": 1092, "symmetry": "A1 (∥ c)", "relative_intensity": 33, "raman_active": true, "kinetic_energy": "O 61%, P 39%", "motion": "stretches P–O antisymmetrically"}, {"frequency_cm-1": 1098, "symmetry": "E (⊥ c)", "relative_intensity": 19, "raman_active": true, "kinetic_energy": "O 68%, P 32%", "motion": "stretches P–O antisymmetrically"}, {"frequency_cm-1": 1155, "symmetry": "A2", "relative_intensity": null, "raman_active": false, "kinetic_energy": "O 68%, P 32%", "motion": "stretches P–O antisymmetrically"}, {"frequency_cm-1": 1192, "symmetry": "A1 (∥ c)", "relative_intensity": 26, "raman_active": true, "kinetic_energy": "O 67%, P 33%", "motion": "stretches P–O antisymmetrically"}, {"frequency_cm-1": 1221, "symmetry": "A2", "relative_intensity": null, "raman_active": false, "kinetic_energy": "O 64%, P 36%", "motion": "stretches P–O antisymmetrically"}]}, "ground_state": {"method": "r²SCAN+U", "program": "dft", "energy_above_hull_meV_per_atom": 4, "magnetic_order": "antiferromagnetic"}, "notes_on_the_results": {"notes": ["The Born charges, as means over directions and each element's atoms, are 2.66 for Sr, 4.07 for Fe, 5.85 for Ti, 4.33 for P and −2.13 for O. A line's dipole needn't follow from the mean Born charges, since their principal values run from −4.49 to −1.05 for O.", "The lowest vibration at Γ, at 11i cm⁻¹, is too near zero to tell whether the crystal would distort."]}, "run_times": {"this_property": ["r²SCAN+U finite-difference Γ-point phonons with their ground state (36 atoms, 50 k-points, spin-polarised): 41 min on 16 vCPUs (Intel Xeon).", "r²SCAN+U single point with Berry-phase polarisation, 37 runs (36 atoms, 4×4×4 k-mesh, spin-polarised): 17 to 87 s each on 16 vCPUs, summing to 34 min.", "HSE06 single point (36 atoms, 2×2×2 k-mesh, spin-polarised): 48 s on 16 vCPUs (Intel Xeon).", "HSE06 DFPT permittivity and Born charges with their ground state (36 atoms, 2×2×2 k-mesh, further k-points of its own for the field's response, spin-polarised): 4.2 min on 32 vCPUs (Intel Xeon).", "Together these used 22 vCPU-hours."]}}